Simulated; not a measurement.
{"formula": "FeNi5", "space_group": "C2/m", "property": "magnetic moments under pressure", "method": {"name": "r²SCAN, from cells of slightly less and more volume with the shape and atoms relaxed, at 0 K", "program": "dft", "known_error": "In our tests of r²SCAN on three strongly magnetic metals, the net moment's fall with pressure was within 12% of the measured one in two of them, but three times too small in YFe₂, and in 29 crystals whose d ln m/d ln V was 1 or more, another meta-GGA found no magnetic order in half, and typically differed by a factor of two in the rest."}, "notes": ["The remaining notes are on the crystal's structure and ground state.", "r²SCAN puts the magnetic metals Cr, Fe and Co too low in energy beside many of their compounds, so one that has been made can seem unstable, most of all where that element is among its competing phases.", "r²SCAN can give a metal moments that are too large, or that the real one lacks, and can choose the wrong order."], "caution": "The crystal's structure or ground state is in some doubt; see the notes after the results.", "values": {"log_moment_slope_with_log_volume": 0.62, "hydrostatic_bulk_modulus_GPa": 211}, "structure": {"cell": {"a": 4.278, "b": 7.452, "c": 4.275, "beta": 109.16}, "sites": [["Fe", "2a", 0, 0, 0], ["Ni", "2d", 0, 0.5, 0.5], ["Ni", "4g", 0, 0.3342, 0], ["Ni", "4h", 0, 0.1685, 0.5]], "relaxed_in": "r²SCAN", "starting_structure": "a calculated one from the Alexandria database"}, "ground_state": {"method": "r²SCAN", "program": "dft", "energy_above_hull_meV_per_atom": 30, "magnetic_order": "ferromagnetic"}, "notes_on_the_results": {"notes": ["With 2% less and more volume (steps of 0.02 in ln V), and the shape and atoms relaxed, in the same magnetic order, the pressure changes by +4.41 and −4.01 GPa, which is a bulk modulus of 211 GPa. Each 1% of volume changes a by 0.32%, b by 0.35% and c by 0.33%, and the angles too.", "The integral of the spin density's size, which is 1.28 μB per atom, changes by −1.26% when squeezed and by +1.22% when stretched, so d ln m/d ln V is 0.62. The net moment changes by −0.068 and +0.065 μB per formula unit.", "The remaining notes are on the crystal's structure and ground state.", "Another structure of this formula, one from Alexandria in space group Cmmm, lies 28 meV per atom below the crystal."]}, "run_times": {"this_property": ["r²SCAN relaxation in a fixed cell, 9 runs (6 atoms, 1,584 k-points, spin-polarised): from 19 s (1 step) to 65 s (3 steps) on 16 vCPUs, summing to 4.9 min."]}}